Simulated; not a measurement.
{"formula": "La4SbTeSe2", "space_group": "Imma", "property": "optical response and colour of a metal", "method": {"name": "r²SCAN+rVV10", "program": "dft", "known_error": "In our tests on 21 metals, its reflectance near 633 nm missed the measured one by 4 percentage points in the median, but by 19 to 28 in copper, TiN and AuAl₂, and in an earlier test by 38 in VN."}, "notes": ["The spectrum is that of independent particles, without local fields or spin–orbit coupling. The free electrons' damping isn't calculated, but taken as 0.1 eV. The transitions between bands are smeared by 0.1 eV, and their lifetimes, which would smooth peaks and dips, are left out.", "A reflectance is a flat surface's at normal incidence, and the colour is that of its mirror reflection in daylight. They and ε are means over polarisations. The film is free-standing and has that mean ε, and the sunlight is AM1.5G. The sphere is far smaller than the wavelength, and a value for a range is a mean over photon energy. The dip is the lowest clear local minimum from 390 to 750 nm, and its place is only rough.", "r²SCAN+rVV10 misplaces the f levels of La, so the transitions from or to them are unreliable.", "The lowest plasmon is taken as the first energy at which ε₁ rises through zero with an ε₂ under 2, or under 5 if that zero is sharp. The strongest peak of energy loss can lie far higher. Over 8 eV ε₁ often grazes zero, so the plasmon can be many eV wide, and another zero could have counted. Its energy hasn't been tested against measurement."], "values": {"unscreened_plasma_energy_of_free_electrons_eV": 3.03, "least_unscreened_plasma_energy_over_polarisations_eV": 2.81, "polarisation_of_plasmon_and_onset": "along a", "lowest_plasmon_eV": 10.91, "interband_onset_eV": null, "reflectance_percent": {"450 nm": 26, "550 nm": 24, "633 nm": 19, "650 nm": 18}, "permittivity_at_633_nm": {"ε1": 4.1, "ε2": 3.5}, "dip_in_reflectance": {"wavelength_nm": 700, "reflectance_percent": 14}, "interband_ε2": {"0.5 eV": 35, "0.75 eV": 12, "1 eV": 6.6, "1.25 eV": 3.5, "1.5 eV": 2.7, "2 eV": 3.6, "3 eV": 5.7, "5 eV": 8.3}, "colour_CIELAB": {"L*": 56, "a*": -6, "b*": -4, "C*": 7}, "sunlight_absorbed_by_an_opaque_piece_percent": 58, "daylight_through_a_10_nm_film_percent": 61, "width_of_hyperbolic_range_eV": 0.0, "absorption_of_a_small_sphere_in_water_um2_per_um3": {"400 to 700 nm": 14, "700 to 1350 nm": 21}, "mean_interband_ε2_from_800_to_2500_nm": 9.3}, "structure": {"cell": {"a": 8.862, "b": 8.925, "c": 12.584}, "sites": [["La", "8h", 0, 0.0159, 0.7455], ["La", "8i", 0.241, 0.25, 0.5078], ["Sb", "4a", 0, 0, 0], ["Te", "4c", 0.25, 0.25, 0.25], ["Se", "4b", 0, 0, 0.5], ["Se", "4d", 0.25, 0.25, 0.75]], "relaxed_in": "r²SCAN+rVV10", "starting_structure": "a calculated one from the Alexandria database"}, "ground_state": {"method": "r²SCAN+rVV10", "program": "dft", "energy_above_hull_meV_per_atom": 16, "magnetic_order": "none"}, "notes_on_the_results": {"notes": ["The free electrons' plasma energy is 3.03 eV (3.3 along a, 2.8 along b and 2.9 along c). The plasmon is given for light polarised along a, where the crystal conducts best. That polarisation's ε₁ first rises through zero at 1.59 eV, but with an ε₂ of 2.6 that is too damped to count as a plasmon. With such a loss a zero counts only if its width is under a fifth of its energy, and this one's width is 0.43 eV. The lowest zero that is sharp, or has little loss, is the plasmon at 10.91 eV.", "Up to 8 eV, the mean ε₂ of the transitions between bands has a local peak of 8.7 at 5.1 eV. For light polarised along a, the ε₂ of the transitions between bands is already over 1 at 0.3 eV, the lowest energy that is looked at, so no onset is given. A clear window, in which it stays under 1 just above the plasmon, is looked for only where the plasmon lies under 5 eV.", "At 633 nm, depending on the polarisation, it reflects 18% along a, 21% along b and 18% along c, a contrast of 2 points by the unrounded values.", "Between 0.5 and 5 eV, a small sphere of it in water absorbs with its most prominent peak at 1.40 eV, where its cross-section for each volume is 46 μm² per μm³ and ε is −2.9 + 2.8i for the polarisation that absorbs most. The sphere's plasmon needs ε₁ near −3.5 and a small ε₂.", "From 6.73 eV to 6.88 eV, ε₁ is negative for one polarisation and positive for another, and that is the widest of several such stretches. But to count as hyperbolic it has to be larger in size than ε₂ in both, and no such range is 0.05 eV wide. Within that stretch it comes nearest at 6.80 eV, where ε is 0.14 + 7.0i along a, −0.13 + 7.1i along b and 0.09 + 7.5i along c."]}, "run_times": {"this_property": ["r²SCAN+rVV10 single point with independent-particle optics (16 atoms, 5×5×5 k-mesh, 338 bands, k·p interpolation between the k-points): 1.8 min on 16 vCPUs (Intel Xeon)."]}}